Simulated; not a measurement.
{"formula": "YTe3", "space_group": "Cmcm", "property": "relaxed structure and ground state", "method": {"name": "rVV10", "program": "VASP 6.6.1", "in_general": "The crystal is relaxed with density functional theory in VASP, a plane-wave PAW code, using rVV10, a nonlocal van der Waals functional, with spin. DFT starts from a learned potential's guess (PET-MAD or PET-OMat) where that lies near the starting structure, and from the starting structure too where the guess goes far. A few collinear magnetic orders are tried wherever a moment survives, and the relaxation keeps the starting symmetry unless such an order lowers it. All this is at 0 K, for perfectly ordered crystals, without zero-point energy, spin–orbit coupling or a Hubbard U. VASP gives the energies, forces and stresses, and our own optimiser moves the atoms and the cell, with the stress corrected for the finite cutoff."}, "structure": {"cell": {"a": 4.387, "b": 26.071, "c": 4.389}, "sites": [["Y", "4c", 0, 0.17, 0.25], ["Te", "4c", 0, 0.294, 0.25], ["Te", "4c", 0, 0.5727, 0.25], ["Te", "4c", 0, 0.9275, 0.25]], "relaxed_in": "rVV10", "starting_structure": "a calculated one from the Materials Project", "before_relaxation": {"space_group": "Cmcm", "cell": {"a": 4.337, "b": 26.363, "c": 4.338}, "sites": [["Y", "4c", 0, 0.1716, 0.25], ["Te", "4c", 0, 0.2932, 0.25], ["Te", "4c", 0, 0.5756, 0.25], ["Te", "4c", 0, 0.9244, 0.25]]}}, "values": {"volume_Å3_per_atom": 31.38, "density_g_per_cm3": 6.24, "formation_energy_eV_per_atom": -0.881, "band_gap_eV": 0.0, "magnetic_order": "none"}, "notes_on_the_results": {"notes": ["Relaxed YTe₃: space group Cmcm, 8 atoms in the primitive cell, 31.38 Å³ per atom, 6.24 g/cm³", "Neighbours: Y has 9 Te (1 at 3.23, 4 at 3.24 and 4 at 3.36 Å). Te1 has 5 Y (1 at 3.23 and 4 at 3.24 Å). Te2 has 4 Te at 3.10 Å and 2 Y at 3.36 Å. Te3 has 4 Te at 3.10 Å and 2 Y at 3.36 Å.", "The strongest bonds, judged by their lengths, form layers, and the shortest contact between those is Te–Te at 4.37 Å.", "Formation energy: −0.881 eV per atom, from hcp Y (space group P6_3/mmc) and trigonal Te (space group P3_121).", "Magnetism: no moments. No lower state came from starting with parallel spins.", "Band gap (rVV10): none, so it is a metal. The density of states at the Fermi level, averaged over about 0.1 eV, is 0.25 per eV per atom."]}, "run_times": {"this_calculation": ["VASP, rVV10 single point, 3 runs (8 atoms, light settings): from 52 s (96 k-points) to 6.6 min (96 k-points, spin-polarised) on 16 vCPUs (AMD EPYC), summing to 8.4 min.", "The learned potential PET-OMat, finite-difference Hessian to precondition DFT's relaxation, 2 runs (8 atoms): 10 to 11 s each on 4 vCPUs (AMD EPYC).", "VASP, rVV10 relaxation, 2 runs (8 atoms): 8.8 min (96 k-points, 7 steps) and 14 min (243 k-points, 6 steps) on 16 vCPUs (AMD EPYC).", "VASP, rVV10 single point with band energies (8 atoms, 243 k-points, bands at 114 k-points): 2.4 min on 16 vCPUs (AMD EPYC).", "Together these used 9.1 vCPU-hours."]}}